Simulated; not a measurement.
{"formula": "Mg6Pt5Cu", "space_group": "P2/m", "property": "electric field gradients and quadrupole couplings", "method": {"name": "r²SCAN", "program": "dft", "known_error": "These runs use's own PAW data, which differ from the ground state's."}, "notes": ["The gradients are for atoms at rest. Vzz is the tensor's principal value of largest size. A coupling is the size of eQVzz/h, for the isotope's tabulated quadrupole moment Q (Stone, IAEA, INDC(NDS)-0833, 2021). A site's number counts its element's sites in the structure's order.", "Spin–orbit coupling is left out, which can move the gradients at and beside Pt. In our tests it moved some heavy elements' by next to nothing, and Bi's in Bi₂Se₃ by over half."], "caution": "Some of these results are doubtful; see the notes after them.", "structure": {"cell": {"a": 4.598, "b": 5.917, "c": 6.888, "beta": 99.05}, "sites": [["Mg", "2i", 0, 0.2478, 0], ["Mg", "4o", 0.3203, 0.2492, 0.6612], ["Pt", "1d", 0.5, 0, 0], ["Pt", "2m", 0.1757, 0, 0.3291], ["Pt", "2n", 0.178, 0.5, 0.3227], ["Cu", "1e", 0.5, 0.5, 0]], "relaxed_in": "r²SCAN", "starting_structure": "a calculated one from the Alexandria database"}, "values": {"sites": {"Mg1": {"Vzz_1e21_V_per_m2": -1.08, "asymmetry": 0.57, "isotope": "25Mg", "quadrupole_coupling_size_MHz": 5.18, "highest_NQR_line_MHz": 1.47}, "Mg2": {"Vzz_1e21_V_per_m2": -0.67, "asymmetry": 0.58, "isotope": "25Mg", "quadrupole_coupling_size_MHz": 3.24, "highest_NQR_line_MHz": 0.919}, "Pt1": {"Vzz_1e21_V_per_m2": -19.2, "asymmetry": 0.46, "Vzz_axis": "towards a neighbouring Pt"}, "Pt2": {"Vzz_1e21_V_per_m2": 18.5, "asymmetry": 0.1, "Vzz_axis": "at 49° to its shortest bond (to Mg)"}, "Pt3": {"Vzz_1e21_V_per_m2": -13.9, "asymmetry": 0.81, "Vzz_axis": "along b (towards a neighbouring Pt)"}, "Cu": {"Vzz_1e21_V_per_m2": 3.35, "asymmetry": 0.62, "isotope": "63Cu", "quadrupole_coupling_size_MHz": 17.8, "highest_NQR_line_MHz": 9.47}}}, "ground_state": {"method": "r²SCAN", "program": "dft", "energy_above_hull_meV_per_atom": 16, "magnetic_order": "none"}, "notes_on_the_results": {"notes": ["By Löwdin's projections in the DFT code, Pt1's d orbitals hold 9.44 electrons, and dxy + dx²−y² − (dxz + dyz)/2 − dz² is +0.08, with z along the axis of Vzz; Pt2's d orbitals hold 9.39 electrons, and dxy + dx²−y² − (dxz + dyz)/2 − dz² is −0.10, with z along the axis of Vzz; Pt3's d orbitals hold 9.42 electrons, and dxy + dx²−y² − (dxz + dyz)/2 − dz² is +0.06, with z along the axis of Vzz. These counts move charge from anions to cations, so they compare only between sites with like neighbours, and to about 0.03 electron. A positive imbalance makes Vzz more positive, but uneven p orbitals, which aren't counted, often outweigh it.", "The gradient at Pt1, Pt2 and Pt3 is what is left of large parts that cancel.", "At Mg1, Mg2 and Cu, a coarser mesh of k-points may change the gradient by up to a quarter, or by 0.04 × 10²¹ V/m² where it is small.", "We haven't compared a gradient at Pt1, Pt2 and Pt3 with measurement, so the known error doesn't cover it.", "Where the asymmetry is near 1, Vzz's sign and axis say little."]}, "run_times": {"this_property": ["r²SCAN single point with electric field gradients (12 atoms, 1,008 k-points): 3.3 min on 4 vCPUs (Intel Xeon).", "r²SCAN single point with electric field gradients on a coarser k-mesh as a check (12 atoms, 490 k-points): 98 s on 4 vCPUs (Intel Xeon).", "r²SCAN single point (12 atoms, 490 k-points): 24 s on 16 vCPUs (AMD EPYC).", "Together these used 26 vCPU-minutes."]}}